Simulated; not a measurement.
{"formula": "Ru", "space_group": "P6_3/mmc", "property": "sound speeds, the Debye temperature, and rough estimates of the thermal conductivity", "method": {"name": "Christoffel's equation for sound, starting from the crystal as relaxed in LAK", "program": "VASP 6.6.1", "run_in": "LAK", "by_quantity": ["Debye temperature, longitudinal speed of sound, transverse speed of sound: LAK, from the elastic constants"], "in_general": "The elastic constants, from strained cells in the ground state's own method, give the speeds and the Debye temperature. Cahill's model gives the conductivity of a glass, and Slack's formula a rough one for the crystal, with no scattering calculated and the anharmonicity guessed from Poisson's ratio. In our test on 51 measured crystals, with r²SCAN's elastic constants, Slack's was typically off by a factor of 2.6, either way. The ground state's own program gives the stresses. Our own scripts fit the elastic constants to them, and apply the published formulas."}, "values": {"longitudinal_sound_speed_of_a_polycrystal_in_km/s": 6.7, "shear_sound_speed_of_a_polycrystal_in_km/s": 3.91, "Debye_mean_of_the_sound_speeds_in_km/s": 4.34, "highest_sound_speed_in_any_direction_in_km/s": 7.1, "lowest_sound_speed_in_any_direction_in_km/s": 3.79, "acoustic_impedance_of_a_polycrystal_in_MRayl": 80.2, "Debye_temperature_from_the_elastic_constants_in_K": 535, "least_lattice_thermal_conductivity_at_300_K_by_Cahill's_model_in_W/(m_K)": 1.15, "lattice_thermal_conductivity_at_300_K_by_Slack's_formula_in_W/(m_K)": null}, "structure": {"cell": {"a": 2.739, "c": 4.312}, "sites": [["Ru", "2c", "1/3", "2/3", 0.25]], "relaxed_in": "LAK", "starting_structure": "a measured one from the Crystallography Open Database"}, "notes_on_the_results": {"notes": ["Sound, from the elastic constants by VASP's LAK: in a polycrystal 6.70 km/s lengthwise and 3.91 in shear, from a bulk modulus of 292 GPa, a shear modulus of 183 GPa and a density of 11.98 g/cm³. Its acoustic impedance is 80.2 MRayl.", "The three waves' speeds in km/s are 6.66, 3.88 and 3.79 along a; 7.10, 3.79 and 3.79 along c. Over all directions they range from 3.79 to 7.10.", "Debye temperature: 535 K, from a mean speed of 4.34 km/s, which is over the single crystal's directions and weights the slowest waves most.", "Cahill's model gives 1.15 W/(m K) at 300 K for the conductivity that its lattice would have as a glass, which is roughly the least that it could have.", "In LAK it is a metal, whose electrons carry and scatter heat, so Slack's estimate is left out."]}, "run_times": {"this_calculation": ["The learned potential PET-OMat, finite-difference Hessian to precondition DFT's relaxation, 4 runs (2 atoms): 1 to 11 s each on 4 vCPUs (AMD EPYC), summing to 24 s.", "VASP, LAK relaxation in a fixed cell for the elastic constants, 2 runs (2 atoms, 17,100 k-points, 1 step): 92 s to 1.8 min each on 16 vCPUs (AMD EPYC).", "VASP, LAK relaxation in a fixed cell for the elastic constants, 2 runs (2 atoms, 17,100 k-points): 9.9 min (2 steps) and 12 min (3 steps) on 32 vCPUs.", "Together these used 12 vCPU-hours."]}}